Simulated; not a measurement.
{"formula": "Y2NiCu4Ga3", "space_group": "P-4m2", "property": "orbital make-up of the electronic states", "method": {"name": "r²SCAN, with Löwdin's projections of the states", "program": "our DFT code", "known_error": "In our tests on 61 crystals, our DFT code and VASP agreed within 0.05 eV on a centre and 1 point on a share nine times in ten, but another choice of orbitals often changes a share by 10 to 60% of itself, and typically moves a centre by 0.1 eV, or by 0.3 for an early metal's d and 0.7 for a metal's p."}, "notes": ["Our DFT code projects the states on free atoms' orbitals, made orthogonal by Löwdin's method, and our own script averages over energy, so counts and shares are approximate.", "A shell's centre is the mean energy of the middle 80% of its filled states, over all its element's atoms, and its marks are the means around their 10% and 90% points. Its count includes its share of the bonds, so a formally empty shell has one too.", "Energies are from the Fermi level, and states are counted down to −12 eV, or −17 for Y 4d, Ga 4s and Ga 4p. A shell may have gaps between its marks, so its centre is a mean and needn't be a level. Weight in a distant band can pull a mark far out, and the centre too.", "Densities of states are of both spins, and are converged to about 5%, except beside narrow peaks and in dips. Those at the Fermi level are averaged over about 0.1 eV, so beside a steep edge they take in its tail.", "The rest of the states lies in shells that aren't named, such as most elements' outer s, or in no orbital, as between the atoms. Most metals' empty p shells aren't projected on, so their neighbours' counts and shares take in part of that weight.", "The d shell of Y is wide enough to take in part of the neighbours' states, so its weight in the filled states and at the Fermi level can be too high."], "structure": {"cell": {"a": 4.03, "c": 10.065}, "sites": [["Y", "2g", 0, 0.5, 0.2442], ["Ni", "1a", 0, 0, 0], ["Cu", "1c", 0.5, 0.5, 0.5], ["Cu", "1d", 0, 0, 0.5], ["Cu", "2g", 0, 0.5, 0.8691], ["Ga", "1b", 0.5, 0.5, 0], ["Ga", "2g", 0, 0.5, 0.6327]], "relaxed_in": "r²SCAN", "starting_structure": "a calculated one from the Alexandria database"}, "values": {"filled_shells": {"Y 4d": {"electrons_per_atom": 2.1, "centre_eV": -2.41, "lower_mark_eV": -6.6, "upper_mark_eV": -0.3}, "Ni 3d": {"electrons_per_atom": 8.9, "centre_eV": -1.46, "lower_mark_eV": -3.2, "upper_mark_eV": -0.6}, "Cu 3d": {"electrons_per_atom": 9.7, "centre_eV": -3.4, "lower_mark_eV": -4.1, "upper_mark_eV": -2.4}, "Ga 4s": {"electrons_per_atom": 1.3, "centre_eV": -6.8, "lower_mark_eV": -8.7, "upper_mark_eV": -2.0}, "Ga 4p": {"electrons_per_atom": 2.7, "centre_eV": -2.76, "lower_mark_eV": -5.5, "upper_mark_eV": -0.4}}, "states_at_the_fermi_level_per_eV_per_atom": 0.6, "mean_states_per_eV_per_atom_in_ranges_from_the_fermi_level": {"−1.5 to 0 eV": 0.79, "−0.3 to 0 eV": 0.58, "0 to 0.3 eV": 0.57, "0 to 1.5 eV": 0.44}, "shares_at_the_fermi_level_percent": {"Ga 4p": 33, "Y 4d": 30, "Ni 3d": 13, "Cu 3d": 9, "Ga 4s": 2, "the rest": 12}, "states_at_the_fermi_level_per_eV_per_atom_of_its_element": {"Y 4d": 0.9, "Ni 3d": 0.8, "Cu 3d": 0.14, "Ga 4s": 0.049, "Ga 4p": 0.66}}, "ground_state": {"method": "r²SCAN", "program": "our DFT code", "energy_above_hull_meV_per_atom": 92, "magnetic_order": "none"}, "notes_on_the_results": {"notes": ["Within 1.5 eV of the Fermi level the density of states, per eV and atom and averaged over about 0.1 eV, is highest (1.46) at the lower end of that range. Within 1.5 eV of the Fermi level it is lowest (0.31) at the upper end of that range."]}, "run_times": {"this_property": ["Our DFT code, r²SCAN single point with density of states (10 atoms, 324 k-points, 1,792-point k-mesh for the density of states): 21 s on 16 vCPUs (AMD EPYC)."]}}